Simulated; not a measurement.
{"formula": "KZrVO5", "space_group": "C2/c", "property": "relaxed structure and formation energy", "method": {"name": "r²SCAN", "program": "dft", "known_error": "On oxides and halides in our tests, it missed measured formation enthalpies by 0.07 eV per atom and volumes by 1% on average. Its competing phases and elements may have used any of our builds. Put on one zero, their energies agreed within 0.13 meV per atom in nine of ten, but about one magnetic run in fifty ended in another state."}, "notes": ["A learned potential took the relaxation's first steps, and DFT finished it. No distortion of lower symmetry was looked for, except any that an order of spins or orbitals brings, so the crystal may be unstable against one.", "The hull is built from a list of measured and predicted phases of these elements, in the same method. Most of those were relaxed by a learned potential and then loosely by DFT, which in a few left the potential's cell as it was.", "In our tests the cohesive energies of 22 transition metals missed by 0.4 eV per atom on average, and a compound carries its elements' errors in proportion.", "A label such as O1 counts that element's sites, in the structure's order.", "The formation energy is relative to bcc K, ω-Zr (lower in r²SCAN than its usual form), bcc V and O₂ molecules.", "Our list of phases has no other structure of this formula, so none was compared.", "In a chromate or an alkali metal's vanadate, the gap in r²SCAN can be too wide, as four were by 15 to 23% in our tests."], "structure": {"cell": {"a": 7.23, "b": 9.51, "c": 7.654, "beta": 114.67}, "sites": [["K", "4e", 0, 0.3297, 0.25], ["Zr", "4a", 0, 0, 0], ["V", "4e", 0, 0.6851, 0.25], ["O", "4e", 0, 0.062, 0.25], ["O", "8f", 0.0859, 0.2089, 0.6172], ["O", "8f", 0.1905, 0.4228, 0.8975]], "relaxed_in": "r²SCAN", "before_relaxation": {"source": "a calculated one from the Alexandria database", "space_group": "C2/c", "cell": {"a": 7.381, "b": 9.636, "c": 7.795, "beta": 114.9}, "sites": [["K", "4e", 0, 0.3277, 0.25], ["Zr", "4a", 0, 0, 0], ["V", "4e", 0, 0.6841, 0.25], ["O", "4e", 0, 0.0601, 0.25], ["O", "8f", 0.0824, 0.2092, 0.6147], ["O", "8f", 0.1923, 0.4249, 0.8949]]}}, "values": {"formation_energy_eV_per_atom": -2.964, "energy_above_hull_meV_per_atom": 28, "cohesive_energy_eV_per_atom": 6.14, "band_gap_eV": 2.81, "gap_is_direct": true, "least_direct_gap_eV": 2.81, "density_g_per_cm3": 3.63, "volume_Å3_per_atom": 14.94, "magnetic_order": "none", "dimensions_of_bonding": 3, "is_polar": false, "nearest_neighbours_Å": {"V–O": 1.71, "Zr–O": 2.0, "K–O": 2.55}, "neighbours": {"K": "7 O at 2.55 to 2.85 Å", "Zr": "6 O (2 at 2.00, 2 at 2.16 and 2 at 2.17 Å) [ZrO₆ octahedron, angles 85 to 95°]", "V": "4 O (2 at 1.71 and 2 at 1.72 Å) [VO₄ tetrahedron]", "O1": "2 Zr at 2.00 Å (146° apart) and 1 K at 2.55 Å", "O2": "1 V at 1.72 Å, 1 Zr at 2.16 Å (V–O–Zr 132°) and 2 K at 2.76 and 2.85 Å", "O3": "1 V at 1.71 Å, 1 Zr at 2.17 Å (V–O–Zr 150°) and 1 K at 2.72 Å"}, "shortest_distances_of_other_pairs_Å": {"K–V": 3.38, "Zr–V": 3.55, "K–Zr": 3.67, "Zr–Zr": 3.83}, "lowest_mixture_of_other_formulas": [{"formula": "KVO3", "space_group": "Pbcm", "share_of_atoms": 0.625, "formation_energy_eV_per_atom": -2.543, "structure_is_from": "the Materials Project"}, {"formula": "ZrO2", "space_group": "P2_1/c", "share_of_atoms": 0.375, "formation_energy_eV_per_atom": -3.742, "structure_is_from": "the Materials Project"}], "energy_above_that_mixture_meV_per_atom": 28}, "notes_on_the_results": {"notes": ["Through its 6 O, Zr shares corners with 2 Zr (Zr–O–Zr 146°) and 4 V. Through its 4 O, V shares corners with 4 Zr. That count leaves out K.", "No moments survive from a start with parallel spins.", "The band gap is direct, at the zone-boundary point k = (0, 1, 0). Here k is in the reciprocal axes of the conventional cell."]}, "run_times": {"relaxation_and_ground_state": ["The learned potential PET-OMat, first guess at the structure, which DFT may not use (16 atoms): 6 s on 4 vCPUs (AMD EPYC).", "r²SCAN single point (16 atoms, 45 k-points, spin-polarised): 22 s on 4 vCPUs (Intel Xeon).", "r²SCAN single point (16 atoms, 160 k-points): 7 s on 16 vCPUs (Intel Xeon).", "r²SCAN relaxation (16 atoms, 45 k-points, 6 steps): 7 s on 16 vCPUs (Intel Xeon).", "r²SCAN single point with band energies (16 atoms, 45 k-points, bands at 106 k-points): 10 s on 16 vCPUs (Intel Xeon).", "r²SCAN single point with band energies, 2 runs (16 atoms, 45 k-points): 10 s (bands at 16 k-points) and 10 s (bands at 29 k-points) on 4 vCPUs (Intel Xeon).", "Together these used 9.6 vCPU-minutes."]}}